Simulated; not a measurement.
{"formula": "GaC4N2H4Cl3", "space_group": "C2/c", "property": "refractive index and optical absorption", "method": {"name": "r²SCAN+rVV10 by independent particles, moved to HSE06's gap, without excitons, local fields, phonons or spin–orbit coupling", "program": "dft", "known_error": "In our tests on 54 crystals with direct gaps over 1.2 eV, it missed the refractive index measured below the gap by 3% on average, while Abbe numbers were about a quarter too high, and absorption near the edge was often only half the measured."}, "notes": ["Local fields would lower the index and the absorption most for light polarised perpendicular to its chains.", "The onsets rest on HSE06's gap, which is too narrow in such halides, and leave out excitons, which lower a real edge and so take back part of that error. In our tests on five, that gap lay from 1.5 eV under the measured edge of absorption to 0.3 above it.", "Coordinates of k are in the reciprocal axes of the conventional cell.", "The remaining notes are on the crystal's structure and ground state.", "The gap in r²SCAN+rVV10 is typically 20 to 30% too narrow, by our tests."], "values": {"refractive_index_at_long_wavelengths": 1.76, "electronic_permittivity": 3.1, "refractive_index_at_589_nm": 1.8, "refractive_index_at_589_nm_by_polarisation": {"at 33° from a": 1.74, "along b": 1.82, "at 44° from c": 1.83}, "birefringence_at_long_wavelengths": 0.079, "birefringence_at_589_nm": 0.084, "abbe_number": 29, "onset_of_direct_absorption_at_1_per_μm_eV": 4.54, "onset_above_band_gap_eV": 0.03, "onset_of_direct_absorption_at_10_per_μm_eV": 4.7, "direct_absorption_at_589_nm_per_μm": 0, "efficiency_of_an_ideal_solar_cell_0.5_μm_thick_by_direct_absorption_percent": 0.0}, "structure": {"cell": {"a": 10.996, "b": 6.298, "c": 11.473, "beta": 101.4}, "sites": [["Ga", "4e", 0, 0.2205, 0.25], ["C", "8f", 0.1699, 0.0883, 0.4858], ["C", "8f", 0.2367, 0.3966, 0.4139], ["N", "8f", 0.1572, 0.2345, 0.4002], ["H", "8f", 0.1062, 0.0445, 0.9737], ["H", "8f", 0.2259, 0.4844, 0.8446], ["Cl", "4e", 0, 0.8728, 0.25], ["Cl", "8f", 0.1098, 0.3799, 0.135]], "relaxed_in": "r²SCAN+rVV10", "starting_structure": "a measured one from the Crystallography Open Database"}, "ground_state": {"method": "r²SCAN+rVV10", "program": "dft", "energy_above_hull_meV_per_atom": 205, "magnetic_order": "none"}, "notes_on_the_results": {"notes": ["Every transition is moved up by 1.03 eV, which makes the least direct gap 4.52 eV, as in HSE06. That is also its band gap, to within 0.02 eV.", "The transition across r²SCAN+rVV10's least direct gap, at the zone-boundary point k = (0.5, 0.5, −0.5), is weak: its Kane energy 2|p|²/m is 0.14 eV, as a mean over polarisations. The first transition at that point whose mean Kane energy is 1 eV or more lies 2.07 eV higher.", "The polarisations' onsets lie close together: their spread, from where one reaches 1 per μm to where all do, is 0.06 eV.", "Up to 12 eV, the mean ε₂, smoothed, has 5 peaks, of which the lowest in energy and the most prominent are 2.5 at 5.0 eV, 2.4 at 7.6 eV, 4.5 at 9.0 eV and 3.8 at 11.2 eV."]}, "run_times": {"this_property": ["HSE06 single point with band energies (28 atoms, 18 k-points, bands at 6 k-points): 41 s on 16 vCPUs (Intel Xeon).", "r²SCAN+rVV10 single point with independent-particle optics, 2 runs (28 atoms, 50 k-points): 15 s (1 k-point for the optics, 44 empty bands) and 4.1 min (84 empty bands) on 16 vCPUs (AMD EPYC).", "Together these used 81 vCPU-minutes."]}}